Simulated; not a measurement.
{"formula": "CaYPt", "space_group": "P-62m", "property": "orbital make-up of the electronic states", "method": {"name": "r²SCAN, with Löwdin's projections of the states", "program": "our DFT code", "known_error": "In our tests on 61 crystals, our DFT code and VASP agreed within 0.05 eV on a centre and 1 point on a share nine times in ten, but another choice of orbitals often changes a share by 10 to 60% of itself, and typically moves a centre by 0.1 eV, or by 0.3 for an early metal's d and 0.7 for a metal's p."}, "notes": ["Our DFT code projects the states on free atoms' orbitals, made orthogonal by Löwdin's method, and our own script averages over energy, so counts and shares are approximate.", "A shell's centre is the mean energy of the middle 80% of its filled states, over all its element's atoms, and its marks are the means around their 10% and 90% points. Its count includes its share of the bonds, so a formally empty shell has one too.", "Energies are from the Fermi level, and states are counted down to −12 eV, or −17 for Y 4d. A shell may have gaps between its marks, so its centre is a mean and needn't be a level. Weight in a distant band can pull a mark far out, and the centre too.", "Densities of states are of both spins, and are converged to about 5%, except beside narrow peaks and in dips. Those at the Fermi level are averaged over about 0.1 eV, so beside a steep edge they take in its tail.", "The rest of the states lies in shells that aren't named, such as most elements' outer s, or in no orbital, as between the atoms. Most metals' empty p shells aren't projected on, so their neighbours' counts and shares take in part of that weight.", "The empty d shell of Ca is projected on for the shares, and not for the counts.", "The d shells of Ca and Y are wide enough to take in part of the neighbours' states, so their weight in the filled states and at the Fermi level can be too high.", "These states are calculated without spin–orbit coupling, which would split Pt 5d."], "caution": "The crystal's structure or ground state is in some doubt; see the notes after the results.", "structure": {"cell": {"a": 7.608, "c": 4.611}, "sites": [["Ca", "3f", 0.4114, 0, 0], ["Y", "3g", 0.7426, 0, 0.5], ["Pt", "1a", 0, 0, 0], ["Pt", "2d", "1/3", "2/3", 0.5]], "relaxed_in": "r²SCAN", "starting_structure": "a calculated one from the Alexandria database"}, "values": {"filled_shells": {"Y 4d": {"electrons_per_atom": 2.2, "centre_eV": -2.06, "lower_mark_eV": -4.1, "upper_mark_eV": -0.1}, "Pt 5d": {"electrons_per_atom": 9.2, "centre_eV": -3.36, "lower_mark_eV": -3.8, "upper_mark_eV": -2.9}}, "states_at_the_fermi_level_per_eV_per_atom": 1.04, "mean_states_per_eV_per_atom_in_ranges_from_the_fermi_level": {"−1.5 to 0 eV": 0.51, "−0.3 to 0 eV": 0.82, "0 to 0.3 eV": 1.05, "0 to 1.5 eV": 0.87}, "shares_at_the_fermi_level_percent": {"Y 4d": 51, "Ca 3d": 17, "Pt 5d": 6, "the rest": 26}, "states_at_the_fermi_level_per_eV_per_atom_of_its_element": {"Ca 3d": 0.54, "Y 4d": 1.58, "Pt 5d": 0.18}}, "ground_state": {"method": "r²SCAN", "program": "our DFT code", "energy_above_hull_meV_per_atom": 71, "magnetic_order": "ferromagnetic", "kind_of_order_is_decided_in_this_method": false}, "notes_on_the_results": {"notes": ["Within 1.5 eV of the Fermi level the density of states, per eV and atom and averaged over about 0.1 eV, is highest (1.22) at +1.30 eV. Within 1.5 eV of the Fermi level it is lowest (0.26) at −0.60 eV.", "The remaining notes are on the crystal's structure and ground state.", "Another structure of this formula, one from OQMD in space group Pnma, lies 60 meV per atom below the crystal.", "The magnetic order is undecided, since the lowest states are too close to rank with confidence. DFT often gives a metal weak moments that the real one lacks, so this one's may not be real."]}, "run_times": {"this_property": ["Our DFT code, r²SCAN single point with density of states, 4 runs (9 atoms, 1,400-point k-mesh for the density of states, spin-polarised): from 42 s (288 k-points) to 1.9 min (768 k-points) on 16 vCPUs, summing to 4.7 min.", "Of these, the runs added for the analysis of the shells (methods run: r²SCAN) used 43 vCPU-minutes.", "Of these, the runs added for the analysis of the Fermi level (methods run: r²SCAN) used 33 vCPU-minutes.", "A calculation may also rest on runs that weren't added for it."]}}